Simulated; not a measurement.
{"formula": "MgPoO3", "space_group": "Pnma", "property": "Bader charges", "method": {"name": "r²SCAN, with Bader's analysis of the density", "program": "our DFT code", "known_error": "In our tests on over 100 crystals, our DFT code's and VASP's mean charges of an element differed by 0.01 e in the median, and by about 0.3 e at most, in perchlorates, where our DFT code's match a calculation with all the electrons."}, "notes": ["A Bader charge is not an oxidation state: in a salt it's usually smaller, and in an alloy it also counts how the atoms share the space.", "Our own script averages the atoms' charges, and gives any maximum of the density on a bond between two like atoms of a non-metal or metalloid to those atoms.", "The values leave out spin–orbit coupling.", "The remaining notes are on the crystal's structure and ground state.", "Rough estimates, from structures that learned potentials relaxed, put some other structures of this formula higher, and DFT didn't calculate them.", "Nearly all the compounds of Po from which the hull is built are copies of like elements' compounds, so a missing competing phase is likelier than usual.", "Without spin–orbit coupling, the gap in r²SCAN of a compound of Pb, Bi or Po can be far wider than the real one, as it is in PbTe and Bi₂Te₃.", "With spin–orbit coupling a gap in r²SCAN is usually too narrow, so it needn't be nearer the real one than the gap without."], "structure": {"cell": {"a": 5.894, "b": 7.645, "c": 5.352}, "sites": [["Mg", "4a", 0, 0, 0], ["Po", "4c", 0.0426, 0.25, 0.4895], ["O", "4c", 0.4508, 0.25, 0.6402], ["O", "8d", 0.1792, 0.5605, 0.662]], "relaxed_in": "r²SCAN", "starting_structure": "a guess, made by putting other elements into another crystal's structure, with its cell estimated from like compounds, by learned potentials and a fit to DFT's volumes"}, "values": {"mean_charges_e": {"Mg": 1.76, "Po": 2.36, "O": -1.37}, "mean_basin_volumes_Å3": {"Mg": 4.7, "Po": 15.5, "O": 13.4}}, "ground_state": {"method": "r²SCAN", "program": "our DFT code", "energy_above_hull_meV_per_atom": 0, "magnetic_order": "none"}, "run_times": {"this_property": ["Our DFT code, r²SCAN single point with Bader charges (20 atoms, 160 k-points): 53 s on 4 vCPUs (Intel Xeon)."]}}